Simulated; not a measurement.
{"formula": "Ni6RhGa", "space_group": "C2/m", "property": "plasma frequency and Fermi velocity", "method": {"name": "r²SCAN", "program": "The DFT code and BoltzTraP2 26.3.1", "known_error": "In our tests on 28 metals, its plasma frequencies missed the measured ones by 13% in the median and were mostly too high, most of all in the magnets Fe and FeSn, at 1.7 and 2.6 times the measured."}, "notes": ["BoltzTraP2 interpolated the bands from 5207 irreducible k-points. The sums over the Fermi surface are at 300 K, without spin–orbit coupling. The plasma frequency is Drude's, unscreened. All electrons are taken to have one mean free path λ, which isn't calculated. Correlations that make electrons heavier are left out.", "These are the figures of the magnetic order that is given, and can change much with that order.", "The remaining notes are on the crystal's structure and ground state.", "r²SCAN can give a metal moments that are too large, or that the real one lacks, and can choose the wrong order."], "caution": "The crystal's structure or ground state is in some doubt; see the notes after the results.", "structure": {"cell": {"a": 7.973, "b": 3.563, "c": 7.107, "beta": 116.56}, "sites": [["Ni", "4i", 0.2473, 0, 0.8716], ["Ni", "4i", 0.25, 0, 0.3766], ["Ni", "4i", 0.5, 0, 0.7485], ["Rh", "2a", 0, 0, 0], ["Ga", "2c", 0, 0, 0.5]], "relaxed_in": "r²SCAN", "starting_structure": "a calculated one from the Alexandria database"}, "values": {"plasma_frequency_eV": 4.74, "rms_fermi_velocity_1e5_m_per_s": 3.07, "resistivity_times_mean_free_path_1e-16_ohm_m2": 9.59, "lowest_plasma_frequency_eV": 4.32, "highest_plasma_frequency_eV": 4.98, "resistivity_times_mean_free_path_along_best_axis_1e-16_ohm_m2": 8.49, "resistivity_times_mean_free_path_along_worst_axis_1e-16_ohm_m2": 12.0, "spin_polarisation_of_current_percent": 67}, "ground_state": {"method": "r²SCAN", "program": "dft", "energy_above_hull_meV_per_atom": 72, "magnetic_order": "ferromagnetic"}, "notes_on_the_results": {"notes": ["The plasma frequency is 4.98 eV at 7° from [10−1], 4.87 along b and 4.32 at 14° from [101], with a root mean square of 4.74.", "The resistivity times λ is 8.49 × 10⁻¹⁶ Ω m² along b, 8.96 at 4° from a and 12.0 at 4° from the normal to the ab plane, with a harmonic mean of 9.59.", "The mean plasma frequency is 4.33 eV for the majority spin and 1.92 eV for the minority spin, which add in squares. In these sums the two spins have 0.19 and 0.83 states per eV and atom, with root-mean-square velocities of 6.50 and 1.38 × 10⁵ m/s. With one relaxation time, the current's spin polarisation is 67%, in favour of the majority spin.", "The remaining notes are on the crystal's structure and ground state.", "The ground state leaves out spin–orbit coupling, which is strong on Rh, and can change or remove the moments, and with them the order and any gap."]}, "run_times": {"this_property": ["r²SCAN single point with band energies, 20 runs (8 atoms, 1,176 k-points, spin-polarised): from 27 s (bands at 521 k-points) to 40 s (bands at 520 k-points) on 16 vCPUs (AMD EPYC), summing to 12 min.", "BoltzTraP2, band interpolation and Boltzmann transport, 3 runs (8 atoms): from 22 s (16 bands, 242 irreducible k-points) to 36 s (17 bands, 1,769 irreducible k-points) on 4 vCPUs (AMD EPYC), summing to 80 s.", "BoltzTraP2, band interpolation and Boltzmann transport (8 atoms, 17 bands, 5,207 irreducible k-points): 2.7 min on 32 vCPUs (AMD EPYC).", "Together these used 4.7 vCPU-hours."]}}